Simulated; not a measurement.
{"formula": "Ag3SbSe4", "space_group": "Pmn2_1", "property": "Mössbauer parameters", "of": {"nucleus": "121Sb"}, "method": {"name": "r²SCAN+rVV10", "program": "dft", "known_error": "In our tests its isomer shifts missed 16 measured ones by 0.5 mm/s on average, and its quadrupole couplings missed 83 measured ones of various elements, three of them Sb's, by 10% in the median."}, "notes": ["The parameters are for atoms at rest. Velocities are for the γ ray of 37.13 keV. The coupling is eQVzz, for the ground level's tabulated quadrupole moment Q of −543 mb (Stone, IAEA, INDC(NDS)-0833, 2021).", "The isomer shift is against InSb, from the density at the nucleus by a straight line that is fitted to the measured shifts of 16 sites. In our tests that line put InSb itself at +0.47 mm/s, and not at zero. How well it ranks similar crystals hasn't been tested.", "Spin–orbit coupling is left out, which can move the gradients at and beside Sb. In our tests it moved some heavy elements' by next to nothing, and Bi's in Bi₂Se₃ by over half.", "The remaining notes are on the crystal's structure and ground state.", "r²SCAN+rVV10 puts Cu's and Ag's filled d levels too high, so such a compound's gap is typically 0.6 to 1.1 eV too narrow, and can close."], "caution": "The crystal's structure or ground state is in some doubt; see the notes after the results.", "structure": {"cell": {"a": 8.137, "b": 7.531, "c": 6.805}, "sites": [["Ag", "2a", 0, 0.1641, 0], ["Ag", "4b", 0.203, 0.2804, 0.3669], ["Sb", "2a", 0, 0.8039, 0.3981], ["Se", "2a", 0, 0.0964, 0.5783], ["Se", "2a", 0, 0.8192, 0.0285], ["Se", "4b", 0.2454, 0.6238, 0.5025]], "relaxed_in": "r²SCAN+rVV10", "starting_structure": "a guess, made by putting other elements into another crystal's structure, and relaxing or resizing it with learned potentials"}, "values": {"sites": {"Sb": {"isomer_shift_mm_per_s": 0.35, "quadrupole_coupling_mm_per_s": 0.38, "Vzz_1e21_V_per_m2": -0.86, "asymmetry": 0.74, "Vzz_axis": "along a"}}}, "ground_state": {"method": "r²SCAN+rVV10", "program": "dft", "energy_above_hull_meV_per_atom": 46, "magnetic_order": "none"}, "notes_on_the_results": {"notes": ["By Löwdin's projections, Sb's valence shell holds 1.49 s and 2.60 p electrons, of which the p orbital along the axis of Vzz holds 0.87 electrons, and the two across it 0.87 each on average. These counts move charge from anions to cations, so they compare only between sites with like neighbours, and to about 0.03 electron. In our tests an imbalance of under 0.2 electron followed the gradient poorly. In a few test crystals an s electron was worth about −19 mm/s of shift, and a p electron +1.", "The remaining notes are on the crystal's structure and ground state.", "The crystal's relaxation moved far from the starting structure.", "The ground state's band edges weren't searched for again with spin–orbit coupling, so its gap with that may be too wide."]}, "run_times": {"this_property": ["r²SCAN+rVV10 single point with electric field gradients (16 atoms, 96 k-points): 22 s on 16 vCPUs (AMD EPYC).", "r²SCAN+rVV10 single point (16 atoms, 96 k-points): 27 s on 16 vCPUs (AMD EPYC).", "Together these used 13 vCPU-minutes."]}}